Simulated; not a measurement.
{"formula": "Mg2Cu4Zn3", "space_group": "C2/m", "property": "Bader charges", "method": {"name": "r²SCAN, with Bader's analysis of the density", "program": "our DFT code", "known_error": "In our tests on over 100 crystals, our DFT code's and VASP's mean charges of an element differed by 0.01 e in the median, and by about 0.3 e at most, in perchlorates, where our DFT code's match a calculation with all the electrons."}, "notes": ["Sites are numbered by element in the order of the structure's list, and are given only where an element's atoms differ by 0.05 e or more.", "A Bader charge is not an oxidation state: in a salt it's usually smaller, and in an alloy it also counts how the atoms share the space.", "Our own script averages the atoms' charges, and gives any maximum of the density on a bond between two like atoms of a non-metal or metalloid to those atoms.", "Electrons between the atoms, as in an electride, count as an atom's unless the density has a maximum there."], "values": {"mean_charges_e": {"Mg": 1.57, "Cu": -0.58, "Zn": -0.28}, "charges_of_unlike_sites_e": {"Cu1": -0.64, "Cu2": -0.52, "Zn1": -0.12, "Zn2": -0.35}, "mean_basin_volumes_Å3": {"Mg": 5.6, "Cu": 16.2, "Zn": 16.0}}, "structure": {"cell": {"a": 12.427, "b": 4.284, "c": 4.957, "beta": 110.18}, "sites": [["Mg", "4i", 0.3385, 0, 0.6784], ["Cu", "4i", 0.2242, 0, 0.0955], ["Cu", "4i", 0.4399, 0, 0.232], ["Zn", "2a", 0, 0, 0], ["Zn", "4i", 0.1074, 0, 0.582]], "relaxed_in": "r²SCAN", "starting_structure": "a calculated one from the Alexandria database"}, "ground_state": {"method": "r²SCAN", "program": "our DFT code", "energy_above_hull_meV_per_atom": 102, "magnetic_order": "none"}, "run_times": {"this_property": ["Our DFT code, r²SCAN single point with Bader charges (9 atoms, 800 k-points): 24 s on 16 vCPUs (Intel Xeon)."]}}